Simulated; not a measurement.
{"fragment": "HfNF2", "formula": "HfNF2", "face": "HfN(100)", "about": "Part of a network of reactions for the thermal atomic layer deposition of HfN on itself. The slab was cut from the crystal at rev-vdW-DF2's lattice (a = 4.529 Å), and is 6.9 Å thick, with its lowest 50% of atoms held and Hf and N outermost. In rev-vdW-DF2 it had the lowest surface energy of 6 endings with the film's own formula, of 6 low-index faces that aren't polar, each in its smallest cell. In rev-vdW-DF2's tests of this slab with Cl, CO and an adatom, a finer k-mesh than the energies' moved an energy of adsorption by up to 0.02 eV (1.1%), a wider cell (where the site was the same) by 0.01 eV (0.6%), and more held layers by 0.07 eV (3.0%), where the percentages are of those energies' mean size. Its low work function can bring the program's warning of density in the vacuum, but 7.5 Å more vacuum moved the energies of NH₃, NH₂ and Br by at most 0.001 eV (0.1% of their binding). Vibrations are taken on a rigid slab, so by the reduced mass the stretch of a bond to one of its N, other than H's, can be a quarter or more too low.", "method": "Plane-wave PAW DFT. rev-vdW-DF2 made the structures and vibrations, from starts that learned potentials proposed, and r²SCAN+rVV10, optB88-vdW and RPBE are single points on those structures. optB88-vdW is close kin to rev-vdW-DF2, so their agreement shows little, and RPBE has no dispersion, so it binds large fragments too weakly. A star marks what is adsorbed. Each fragment is alone in its cell on a clean face, where a film that grows is crowded and rough. Energies are electronic, with no zero-point energy unless they say so. The slab is Hf40N40, with its lowest 40 atoms held, in a cell of 1.03 nm² by 25 Å, with a dipole correction. Its k-mesh is 2×2 shifted for structures and 3×3 for energies, which are extrapolated from a Gaussian smearing of 0.2 eV. Each energy had a search for lower electronic states. rev-vdW-DF2's also tested for a magnet, and the other methods have spin only where it found one. Free molecules and solids were relaxed in rev-vdW-DF2 too, in cells and meshes of their own, and each method has one cutoff for them and the slab. Atoms count as bonded within 1.22 times the sum of their covalent radii plus 0.1 Å, and hollows of different stacking aren't told apart. Wavenumbers are with the slab held still, so by the reduced mass the stretch of a bond to one of its atoms is too low, by up to about half where that atom is much the lighter.", "search": "The learned potential PET-MAD relaxed 112 starts, which were made by docking it at random sites. It then tried 64 changes to the lowest. Another learned potential relaxed 144 more starts. DFT relaxed 2 of the proposed structures.", "known_errors": ["Against 9 binding energies of H, O and small molecules on Ru, Rh and Ir, derived from measurements, the mean absolute error was 0.33 eV (29% of the mean size) in rev-vdW-DF2, 0.49 (43%) in r²SCAN+rVV10, 0.33 (29%) in optB88-vdW and 0.29 (25%) in RPBE. In rev-vdW-DF2, all of them were too strong. RPBE's error is mostly that of NH₃ and two alkanes, which it binds too weakly or not at all. In rev-vdW-DF2, 7 differences between them of over 0.2 eV (0.61 on average) were 25% off, and 100% had the right sign. So rev-vdW-DF2 missed our pass mark (0.2 eV and 25%, with differences under 50% off and 85% right in sign). Trends between faces are barely tested. No measured case had a halogen, a precursor or a large ligand, or was on Mo or a compound.", "In all 26 whole reactions that were checked against tabulated enthalpies (of metal halides, carbonyls and RuO₄), all four methods put the way from the gaseous precursor to the film too far uphill, by a mean 1.6 to 1.9 eV a molecule (47% to 57% of the mean size). Their spread doesn't show this error, and how it's shared among the steps is unknown.", "A random 75 early fragments were searched again, about three times as hard and from another seed. In rev-vdW-DF2 that found a state over 0.1 eV lower (3% of a mean formation energy) in 6 of them, by at most 0.8 eV. The larger ones among them had had about 50 to 65 starts on PET-MAD, where later ones have 112."], "formation_energy_eV": {"reaction": "Hf(solid) + 2 HF(g) + NH3(g) → HfNF2* + 2.5 H2(g)", "rev-vdW-DF2": -5.23, "r²SCAN+rVV10": -5.81, "optB88-vdW": -5.7, "RPBE": -4.26, "range": "1.55 eV, 30% of their mean size (0.58 eV without RPBE)", "signs": "agree"}, "in_rev-vdW-DF2": {"bonded": "Hf to 4 Hf and 1 N; F to 1 Hf (×2); N to 1 Hf", "bonds_to_the_slab_Å": {"Hf1–N(s)": [2.09], "Hf1–Hf(s)": [3.0, 3.23, 3.23, 3.4], "F2–Hf(s)": [2.23], "F3–Hf(s)": [2.22], "N4–Hf(s)": [2.01]}, "own_bonds_Å": {"Hf1–F2": 2.09, "Hf1–F3": 2.09, "Hf1–N4": 1.87}, "bader_charge_e": -0.95, "bader_charges_e": {"Hf1": 2.02, "F2": -0.79, "F3": -0.79, "N4": -1.39}, "work_function_eV": {"clean": 2.87, "with_it": 3.22}, "d_band_centre_of_the_bonded_atoms_when_clean_eV": 1.44, "largest_move_of_a_slab_atom_Å": 0.3, "wavenumbers_cm-1": "90 99 140 162 173 256 278 280 411 414 586 760", "poses_and_their_eV_above_it_on_the_structures_mesh": [["Hf to 4 Hf and 1 N; F to 1 Hf (×2); N to 1 Hf", 0.0], ["Hf to 4 Hf and 1 N; F to 1 Hf; N to 1 Hf", 0.35]], "structure_Å": "Hf1 0.00 0.00 2.16; F2 -1.99 0.65 2.16; F3 1.72 -1.20 2.16; N4 0.83 1.67 2.13; Hf(s) 0.99 1.98 0.15; Hf(s) 2.03 -1.20 -0.05; Hf(s) -2.18 0.90 -0.05; Hf(s) -1.13 -2.25 -0.12; N(s) -0.07 -0.14 0.08"}, "run_times": ["a search for a fragment's poses with the learned potential PET-MAD (84 atoms): 269 s on 16 vCPUs (AMD EPYC).", "relaxations with a learned potential, and not DFT (84 atoms): 36 s on one shared H100.", "rev-vdW-DF2 relaxation of a slab, 3 runs (80 to 84 atoms): 41 to 649 s each on 16 vCPUs (AMD EPYC, Intel Xeon).", "rev-vdW-DF2 single point on a slab, with a search for lower electronic states, 3 runs (80 to 84 atoms): 50 to 1,118 s each on 16 vCPUs (AMD EPYC, Intel Xeon).", "r²SCAN+rVV10 single point on a slab, with a search for lower electronic states, 2 runs (80 to 84 atoms): 185 to 274 s each on 16 vCPUs (AMD EPYC).", "optB88-vdW single point on a slab, with a search for lower electronic states, 2 runs (80 to 84 atoms): 68 to 287 s each on 16 vCPUs (AMD EPYC, Intel Xeon).", "RPBE single point on a slab, with a search for lower electronic states, 2 runs (80 to 84 atoms): 60 to 119 s each on 16 vCPUs (AMD EPYC, Intel Xeon).", "rev-vdW-DF2 force constants of an adsorbate by finite differences in the DFT code (84 atoms): 484 s on 16 vCPUs (Intel Xeon)."]}